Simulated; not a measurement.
{"formula": "NaVSi2O6", "space_group": "C2/c", "property": "the elastic constants, and the bulk, shear and Young's moduli", "method": {"name": "small strains, starting from the crystal as relaxed in BEEF-vdW", "program": "VASP 6.6.1", "run_in": "BEEF-vdW", "as_run": ["VASP strained the relaxed crystal, in BEEF-vdW."], "in_general": "The cell is strained slightly along each independent direction, its atoms are relaxed, and the elastic constants are read from the stresses, in the ground state's own method and magnetic order. The moduli are Hill's means for a dense polycrystal at 0 K. They say how a perfect crystal gives at first, and nothing of when it yields or breaks. Our DFT code, VASP or ABINIT gives the forces and stresses, and our own scripts fit the constants to them. Outside our DFT code they also relax the atoms, and they correct VASP's stress for its cutoff."}, "notes": ["VASP strained the relaxed crystal, in BEEF-vdW."], "values": {"bulk_modulus_in_GPa": 110, "shear_modulus_in_GPa": 67, "Young's_modulus_in_GPa": 168}, "structure": {"cell": {"a": 9.796, "b": 8.797, "c": 5.355, "beta": 106.51}, "sites": [["Na", "4e", 0, 0.1988, 0.25], ["V", "4e", 0, 0.5946, 0.25], ["Si", "8f", 0.2088, 0.0907, 0.7602], ["O", "8f", 0.1168, 0.4186, 0.148], ["O", "8f", 0.1366, 0.256, 0.6928], ["O", "8f", 0.1488, 0.0092, 0.9869]], "relaxed_in": "BEEF-vdW", "starting_structure": "a measured one from the Crystallography Open Database"}, "notes_on_the_results": {"notes": ["Elastic constants in GPa (atoms relaxed under strains of about 1%, x along a and y in the plane of a and b): C₁₁ = 204, C₁₂ = 81.6, C₁₃ = 46.7, C₂₂ = 189, C₂₃ = 54.3, C₃₃ = 259, C₄₄ = 61.7, C₅₅ = 45.6, C₆₆ = 88.4, C₁₅ = 13.9, C₂₅ = 15.3, C₃₅ = 15.4, C₄₆ = −3.9.", "A polycrystal, by Hill's mean: bulk modulus 110 GPa, shear modulus 67.2 GPa, Young's modulus 168 GPa, Poisson's ratio 0.25."]}, "run_times": {"this_calculation": ["The learned potential PET-OMat, finite-difference Hessian to precondition DFT's relaxation, 9 runs (20 atoms): 14 to 16 s each on 4 vCPUs (Intel Xeon), summing to 2.2 min.", "VASP, BEEF-vdW relaxation in a fixed cell for the elastic constants, 9 runs (20 atoms, 891 k-points, spin-polarised): from 35 min (3 steps) to 3.3 h (5 steps) on 32 vCPUs, summing to 16 h.", "VASP, BEEF-vdW single point for the elastic constants (20 atoms, 891 k-points, spin-polarised): 26 min on 32 vCPUs (AMD EPYC).", "Together these used 522 vCPU-hours."]}}